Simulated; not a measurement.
{"formula": "CsH3PO3F", "space_group": "P2_1/c", "property": "relaxed structure and formation energy", "method": {"name": "r²SCAN+rVV10", "program": "dft", "known_error": "On layered crystals in our tests, it missed measured formation enthalpies by 0.08 eV per atom and volumes by 1.9% on average. Its competing phases and elements may have used one too. Put on one zero, their energies agreed within 0.13 meV per atom in nine of ten, but about one magnetic run in fifty ended in another state."}, "notes": ["The hull is built from a list of measured and predicted phases of these elements, in the same method. Most of those were relaxed by a learned potential and then loosely by DFT, which in a few left the potential's cell as it was.", "The formation energy leaves out zero-point energy, which matters with so much hydrogen.", "A label such as H1 counts that element's sites, in the structure's order.", "Our list of phases has no other structure of this formula, so none was compared.", "The gap in r²SCAN+rVV10 is typically 20 to 30% too narrow, by our tests."], "structure": {"cell": {"a": 5.521, "b": 4.825, "c": 18.029, "beta": 91.04}, "sites": [["Cs", "4e", 0.2195, 0.1689, 0.4146], ["H", "4e", 0.1688, 0.0756, 0.2271], ["H", "4e", 0.2493, 0.5317, 0.5551], ["H", "4e", 0.3214, 0.5964, 0.2422], ["P", "4e", 0.2979, 0.2256, 0.1739], ["O", "4e", 0.183, 0.1756, 0.0981], ["O", "4e", 0.2451, 0.5394, 0.1924], ["O", "4e", 0.4363, 0.6578, 0.3179], ["F", "4e", 0.2854, 0.6917, 0.5182]], "relaxed_in": "r²SCAN+rVV10", "before_relaxation": {"source": "a measured one from the Crystallography Open Database", "space_group": "P2_1/c", "cell": {"a": 5.581, "b": 4.863, "c": 18.4, "beta": 92.09}, "sites": [["Cs", "4e", 0.222, 0.1575, 0.4136], ["H", "4e", 0.182, 0.083, 0.222], ["H", "4e", 0.234, 0.52, 0.543], ["H", "4e", 0.332, 0.56, 0.24], ["P", "4e", 0.2966, 0.2104, 0.1745], ["O", "4e", 0.1812, 0.1673, 0.1002], ["O", "4e", 0.2393, 0.5143, 0.1957], ["O", "4e", 0.4417, 0.6486, 0.318], ["F", "4e", 0.2796, 0.6886, 0.5194]]}}, "values": {"formation_energy_eV_per_atom": -1.807, "energy_above_hull_meV_per_atom": 8, "cohesive_energy_eV_per_atom": 4.11, "band_gap_eV": 7.35, "gap_is_direct": false, "least_direct_gap_eV": 7.41, "density_g_per_cm3": 3.24, "volume_Å3_per_atom": 13.34, "magnetic_order": "none", "dimensions_of_bonding": 3, "is_polar": false, "nearest_neighbours_Å": {"H–O": 1.02, "H–F": 1.04, "H–P": 1.41, "P–O": 1.51, "Cs–F": 2.98}, "neighbours": {"Cs": "4 F at 2.98 to 3.16 Å, 4 H at 3.02 to 3.42 Å and 7 O at 3.18 to 3.61 Å [2 more O at 4.08 to 4.12 Å]", "H1": "1 P at 1.41 Å and 1 Cs at 3.42 Å", "H2": "1 F at 1.04 Å and 1 O at 1.32 Å", "H3": "1 O at 1.02 Å, facing 1 O at 1.52 Å (O–H···O 176°)", "P": "1 H at 1.41 Å and 3 O (1 at 1.51, 1 at 1.52 and 1 at 1.58 Å)", "O1": "1 H at 1.32 Å, 1 P at 1.52 Å and 3 Cs (1 at 3.26, 1 at 3.31 and 1 at 3.40 Å)", "O2": "1 H at 1.02 Å, 1 P at 1.58 Å and 2 Cs at 3.24 and 3.61 Å", "O3": "1 P at 1.51 Å and 2 Cs at 3.18 and 3.26 Å", "F": "1 H at 1.04 Å and 4 Cs at 2.98 to 3.16 Å"}, "shortest_distances_of_other_pairs_Å": {"Cs–P": 3.79}, "lowest_mixture_of_other_formulas": [{"formula": "CsH2PO4", "space_group": "P2_1/c", "share_of_atoms": 0.667, "formation_energy_eV_per_atom": -2.001, "structure_is_from": "the Materials Project"}, {"formula": "H2", "space_group": "Cmce", "share_of_atoms": 0.111, "formation_energy_eV_per_atom": -0.006, "structure_is_from": "the Materials Project"}, {"formula": "CsPF6", "space_group": "R-3", "share_of_atoms": 0.111, "formation_energy_eV_per_atom": -3.084, "structure_is_by_analogy": true}, {"formula": "PH3", "space_group": "Pnma", "share_of_atoms": 0.056, "formation_energy_eV_per_atom": -0.027, "structure_is_from": "our own calculations"}, {"formula": "CsHF2", "space_group": "I4/mcm", "share_of_atoms": 0.056, "formation_energy_eV_per_atom": -2.456, "structure_is_from": "the Materials Project"}], "energy_above_that_mixture_meV_per_atom": 8}, "measured": ["Measured at an unlisted temperature: a = 5.581 Å, b = 4.863 Å, c = 18.400 Å and β = 92.09° (Zhurnal Neorganicheskoi Khimii 46, 1496, 2001; COD 1532297). The relaxed volume is 3.8% smaller. In the measured cell, the relaxed fractional coordinates put every atom but H within 0.15 Å of its measured place, and every H within 0.25 Å. A measured place of H is often rough, above all where it was found with X-rays, which hardly see H and put it too near the atom that it is bonded to.", "Measured: volume 13.86 Å³/atom (diffraction)."], "notes_on_the_results": {"notes": ["DFT reaches this structure both by itself and after a learned potential has taken the relaxation's first steps. No distortion of lower symmetry was looked for, except any that an order of spins or orbitals brings, so the crystal may be unstable against one.", "The formation energy is relative to bcc Cs, H₂ molecules, black P (measured enthalpies usually start from red P or else from white P, which lies higher), O₂ molecules and F₂ molecules.", "The relaxed crystal is itself among the listed phases, one from the Materials Project, and the Materials Project or the COD lists a sample in its space group.", "No moments survive from a start with parallel spins.", "The band gap is indirect, from a point near k = (0.35, 0, −0.36) to a point near k = (0.5, 0.43, 0). The least direct gap lies at Γ. Here k is in the reciprocal axes of the conventional cell."]}, "run_times": {"relaxation_and_ground_state": ["The learned potential PET-MAD, first guess at the structure, which DFT may not use (36 atoms): 18 s on 4 vCPUs (AMD EPYC).", "r²SCAN+rVV10 single point, 2 runs (36 atoms, 18 k-points, spin-polarised): 9 to 11 s each on 16 vCPUs (AMD EPYC).", "r²SCAN+rVV10 relaxation, 4 runs (36 atoms): from 14 s (12 k-points, 5 steps) to 19 s (84 k-points, 2 steps) on 16 vCPUs (AMD EPYC), summing to 70 s.", "r²SCAN+rVV10 single point with band energies, 3 runs (36 atoms, 24 k-points): from 8 s (bands at 10 k-points) to 17 s (bands at 57 k-points) on 16 vCPUs (AMD EPYC), summing to 37 s.", "Together these used 35 vCPU-minutes."]}}